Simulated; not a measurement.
{"formula": "C26H32F2S2", "space_group": "P-1", "property": "electric field gradients and quadrupole couplings", "method": {"name": "r²SCAN+rVV10", "program": "dft", "known_error": "In our tests on 74 crystals, 83 quadrupole couplings of various elements lay typically 10% from the measured ones, and within 25% four times in five, though small ones can be far off."}, "notes": ["The gradients are for atoms at rest. Vzz is the tensor's principal value of largest size. A coupling is the size of eQVzz/h, for the isotope's tabulated quadrupole moment Q (Stone, IAEA, INDC(NDS)-0833, 2021). A site's number counts its element's sites in the structure's order.", "Our tests had no ²H. Where water or a CH₃, NH₃ or NH₄ group turns, a measured coupling is an average, and can be far smaller.", "The remaining notes are on the crystal's structure and ground state.", "In a crystal of molecules, the gap in r²SCAN+rVV10 was typically 35 to 45% narrower than by G₀W₀ in our tests."], "caution": "Some of these results are doubtful; see the notes after them.", "structure": {"cell": {"a": 4.644, "b": 8.149, "c": 15.025, "alpha": 79.32, "beta": 83.35, "gamma": 77.2}, "sites": [["C", "2i", 0.002, 0.3398, 0.4824], ["C", "2i", 0.0196, 0.2963, 0.2089], ["C", "2i", 0.0576, 0.7609, 0.0387], ["C", "2i", 0.0365, 0.1974, 0.7952], ["C", "2i", 0.0834, 0.2532, 0.0453], ["C", "2i", 0.1357, 0.7139, 0.8732], ["C", "2i", 0.1709, 0.2073, 0.8818], ["C", "2i", 0.1875, 0.4385, 0.4325], ["C", "2i", 0.1953, 0.6024, 0.4467], ["C", "2i", 0.2635, 0.1881, 0.7159], ["C", "2i", 0.3855, 0.7083, 0.3925], ["C", "2i", 0.3663, 0.05, 0.6726], ["C", "2i", 0.4053, 0.3252, 0.6782], ["H", "2i", 0.0137, 0.2146, 0.4657], ["H", "2i", 0.072, 0.9117, 0.1942], ["H", "2i", 0.1377, 0.6887, 0.2204], ["H", "2i", 0.1367, 0.4021, 0.1946], ["H", "2i", 0.1345, 0.6855, 0.7314], ["H", "2i", 0.183, 0.8635, 0.0227], ["H", "2i", 0.1842, 0.1795, 0.2275], ["H", "2i", 0.2203, 0.6431, 0.0588], ["H", "2i", 0.21, 0.3553, 0.0283], ["H", "2i", 0.2468, 0.1354, 0.0647], ["H", "2i", 0.2634, 0.8152, 0.8563], ["H", "2i", 0.2977, 0.5952, 0.8915], ["H", "2i", 0.2967, 0.3096, 0.8673], ["H", "2i", 0.297, 0.9293, 0.6854], ["H", "2i", 0.3331, 0.0891, 0.9011], ["H", "2i", 0.3524, 0.4455, 0.7026], ["S", "2i", 0.3662, 0.9133, 0.4126], ["F", "2i", 0.3719, 0.3697, 0.3662]], "relaxed_in": "r²SCAN+rVV10", "starting_structure": "a measured one from the Crystallography Open Database"}, "values": {"sites": {"C1": {"Vzz_1e21_V_per_m2": 1.82, "asymmetry": 0.05}, "C2": {"Vzz_1e21_V_per_m2": 0.4, "asymmetry": 0.44}, "C3": {"Vzz_1e21_V_per_m2": -0.28, "asymmetry": 0.31}, "C4": {"Vzz_1e21_V_per_m2": -0.62, "asymmetry": 0.88}, "C5": {"Vzz_1e21_V_per_m2": -0.27, "asymmetry": 0.38}, "C6": {"Vzz_1e21_V_per_m2": -0.36, "asymmetry": 0.42}, "C7": {"Vzz_1e21_V_per_m2": -0.42, "asymmetry": 0.86}, "C8": {"Vzz_1e21_V_per_m2": 4.38, "asymmetry": 0.81}, "C9": {"Vzz_1e21_V_per_m2": 1.69, "asymmetry": 0.47}, "C10": {"Vzz_1e21_V_per_m2": 2.2, "asymmetry": 0.08}, "C11": {"Vzz_1e21_V_per_m2": -1.91, "asymmetry": 0.56}, "C12": {"Vzz_1e21_V_per_m2": -2.05, "asymmetry": 0.45}, "C13": {"Vzz_1e21_V_per_m2": 1.98, "asymmetry": 0.23}, "H1": {"Vzz_1e21_V_per_m2": 2.86, "asymmetry": 0.1, "isotope": "2H", "quadrupole_coupling_size_MHz": 0.198, "highest_NQR_line_MHz": 0.153}, "H2": {"Vzz_1e21_V_per_m2": 2.75, "asymmetry": 0.03, "isotope": "2H", "quadrupole_coupling_size_MHz": 0.19, "highest_NQR_line_MHz": 0.144}, "H3": {"Vzz_1e21_V_per_m2": 2.72, "asymmetry": 0.02, "isotope": "2H", "quadrupole_coupling_size_MHz": 0.188, "highest_NQR_line_MHz": 0.142}, "H4": {"Vzz_1e21_V_per_m2": 2.81, "asymmetry": 0.02, "isotope": "2H", "quadrupole_coupling_size_MHz": 0.194, "highest_NQR_line_MHz": 0.147}, "H5": {"Vzz_1e21_V_per_m2": 2.82, "asymmetry": 0.01, "isotope": "2H", "quadrupole_coupling_size_MHz": 0.195, "highest_NQR_line_MHz": 0.146}, "H6": {"Vzz_1e21_V_per_m2": 2.72, "asymmetry": 0.02, "isotope": "2H", "quadrupole_coupling_size_MHz": 0.188, "highest_NQR_line_MHz": 0.142}, "H7": {"Vzz_1e21_V_per_m2": 2.76, "asymmetry": 0.02, "isotope": "2H", "quadrupole_coupling_size_MHz": 0.191, "highest_NQR_line_MHz": 0.144}, "H8": {"Vzz_1e21_V_per_m2": 2.71, "asymmetry": 0.02, "isotope": "2H", "quadrupole_coupling_size_MHz": 0.187, "highest_NQR_line_MHz": 0.142}, "H9": {"Vzz_1e21_V_per_m2": 2.71, "asymmetry": 0.03, "isotope": "2H", "quadrupole_coupling_size_MHz": 0.187, "highest_NQR_line_MHz": 0.142}, "H10": {"Vzz_1e21_V_per_m2": 2.71, "asymmetry": 0.03, "isotope": "2H", "quadrupole_coupling_size_MHz": 0.187, "highest_NQR_line_MHz": 0.142}, "H11": {"Vzz_1e21_V_per_m2": 2.72, "asymmetry": 0.02, "isotope": "2H", "quadrupole_coupling_size_MHz": 0.188, "highest_NQR_line_MHz": 0.142}, "H12": {"Vzz_1e21_V_per_m2": 2.73, "asymmetry": 0.02, "isotope": "2H", "quadrupole_coupling_size_MHz": 0.189, "highest_NQR_line_MHz": 0.143}, "H13": {"Vzz_1e21_V_per_m2": 2.72, "asymmetry": 0.03, "isotope": "2H", "quadrupole_coupling_size_MHz": 0.188, "highest_NQR_line_MHz": 0.142}, "H14": {"Vzz_1e21_V_per_m2": 2.99, "asymmetry": 0.09, "isotope": "2H", "quadrupole_coupling_size_MHz": 0.206, "highest_NQR_line_MHz": 0.159}, "H15": {"Vzz_1e21_V_per_m2": 2.72, "asymmetry": 0.03, "isotope": "2H", "quadrupole_coupling_size_MHz": 0.188, "highest_NQR_line_MHz": 0.142}, "H16": {"Vzz_1e21_V_per_m2": 2.98, "asymmetry": 0.06, "isotope": "2H", "quadrupole_coupling_size_MHz": 0.206, "highest_NQR_line_MHz": 0.158}, "S": {"Vzz_1e21_V_per_m2": 16.6, "asymmetry": 0.59, "Vzz_axis": "at 46° to its shortest bond (to C)", "isotope": "33S", "quadrupole_coupling_size_MHz": 27.8, "highest_NQR_line_MHz": 14.7}, "F": {"Vzz_1e21_V_per_m2": 27.4, "asymmetry": 0.17}}}, "ground_state": {"method": "r²SCAN+rVV10", "program": "dft", "energy_above_hull_meV_per_atom": 114, "magnetic_order": "none"}, "notes_on_the_results": {"notes": ["By Löwdin's projections, S's p orbital along the axis of Vzz holds 0.97 electrons, and the two across it 1.51 each on average. These counts move charge from anions to cations, so they compare only between sites with like neighbours, and to about 0.03 electron. In our tests such counts followed large changes of a gradient, but not always those of about 10%.", "Where the asymmetry is near 1, Vzz's sign and axis say little.", "The remaining notes are on the crystal's structure and ground state.", "Its volume ends 5% smaller than in the measured structure from which it began. The calculation leaves out thermal and zero-point expansion."]}, "run_times": {"this_property": ["r²SCAN+rVV10 single point with electric field gradients (62 atoms, 80 k-points): 22 s on 16 vCPUs (AMD EPYC).", "r²SCAN+rVV10 single point (62 atoms, 80 k-points): 38 s on 16 vCPUs (AMD EPYC).", "Together these used 16 vCPU-minutes."]}}